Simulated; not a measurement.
{"formula": "Zr3Zn3Al", "space_group": "Imm2", "property": "relaxed structure and formation energy", "method": {"name": "r²SCAN", "program": "dft", "known_error": "On alloys and other crystals with few anions or none in our tests, it missed measured formation enthalpies by 0.05 eV per atom and volumes by 1.5% on average. Its competing phases and elements may have used any of our builds. Put on one zero, their energies agreed within 0.13 meV per atom in nine of ten, but about one magnetic run in fifty ended in another state."}, "notes": ["A learned potential took the relaxation's first steps, and DFT finished it. No distortion of lower symmetry was looked for, except any that an order of spins or orbitals brings, so the crystal may be unstable against one.", "The hull is built from a list of measured and predicted phases of these elements, in the same method. Most of those were relaxed by a learned potential and then loosely by DFT, which in a few left the potential's cell as it was.", "In our tests the cohesive energies of 22 transition metals missed by 0.4 eV per atom on average, and a compound carries its elements' errors in proportion.", "The states at the Fermi level are averaged over about 0.1 eV.", "A label such as Zr1 counts that element's sites, in the structure's order.", "The formation energy is relative to ω-Zr (lower in r²SCAN than its usual form), hcp Zn and fcc Al.", "Our list of phases has no other structure of this formula, so none was compared."], "caution": "Some of these results are doubtful; see the notes after them.", "structure": {"cell": {"a": 3.294, "b": 4.213, "c": 18.446}, "sites": [["Zr", "2a", 0, 0, 0], ["Zr", "2a", 0, 0, 0.3994], ["Zr", "2b", 0, 0.5, 0.1969], ["Zn", "2a", 0, 0, 0.558], ["Zn", "2a", 0, 0, 0.8399], ["Zn", "2b", 0, 0.5, 0.6307], ["Al", "2b", 0, 0.5, 0.7655]], "relaxed_in": "r²SCAN", "before_relaxation": {"source": "a calculated one from the Alexandria database", "space_group": "Imm2", "cell": {"a": 3.287, "b": 4.25, "c": 18.636}, "sites": [["Zr", "2a", 0, 0, 0], ["Zr", "2a", 0, 0, 0.4027], ["Zr", "2b", 0, 0.5, 0.1998], ["Zn", "2a", 0, 0, 0.5601], ["Zn", "2a", 0, 0, 0.8419], ["Zn", "2b", 0, 0.5, 0.6329], ["Al", "2b", 0, 0.5, 0.7679]]}}, "values": {"formation_energy_eV_per_atom": -0.36, "energy_above_hull_meV_per_atom": 56, "cohesive_energy_eV_per_atom": 3.94, "band_gap_eV": 0.0, "states_at_fermi_level_per_eV_per_atom": 0.69, "unenhanced_sommerfeld_coefficient_mJ_per_K2_per_mol_of_atoms": 1.62, "density_g_per_cm3": 6.45, "volume_Å3_per_atom": 18.28, "magnetic_order": "ferromagnetic", "kind_of_order_is_decided_in_this_method": false, "net_moment_μB_per_formula_unit": 0.89, "dimensions_of_bonding": 3, "is_polar": true, "nearest_neighbours_Å": {"Zn–Al": 2.49, "Zn–Zn": 2.5, "Zr–Zn": 2.88}, "neighbours": {"Zr1": "7 Zn (4 at 2.88, 2 at 2.92 and 1 at 2.95 Å) and 6 Zr (4 at 3.26 and 2 at 3.29 Å)", "Zr2": "5 Zn (4 at 2.89 and 1 at 2.93 Å), 2 Al at 2.97 Å and 6 Zr (4 at 3.26 and 2 at 3.29 Å)", "Zr3": "8 Zn (4 at 2.94, 2 at 3.05 and 2 at 3.11 Å), 4 Al at 2.96 Å and 2 Zr at 3.29 Å", "Zn1": "2 Zn at 2.50 Å (115° apart) and 7 Zr (4 at 2.88, 1 at 2.93 and 2 at 3.05 Å)", "Zn2": "2 Al at 2.51 Å (114° apart) and 7 Zr (4 at 2.89, 1 at 2.95 and 2 at 3.11 Å)", "Zn3": "1 Al at 2.49 Å, 2 Zn at 2.50 Å and 6 Zr (2 at 2.92 and 4 at 2.94 Å)", "Al": "3 Zn (1 at 2.49 and 2 at 2.51 Å) and 6 Zr (4 at 2.96 and 2 at 2.97 Å)"}, "shortest_distances_of_other_pairs_Å": {"Al–Al": 3.29}, "lowest_mixture_of_other_formulas": [{"formula": "ZrZn2", "space_group": "Fd-3m", "share_of_atoms": 0.571, "formation_energy_eV_per_atom": -0.374, "structure_is_from": "the Materials Project"}, {"formula": "Zr4Al3", "space_group": "P6/mmm", "share_of_atoms": 0.333, "formation_energy_eV_per_atom": -0.512, "structure_is_from": "the Materials Project"}, {"formula": "ZrZn", "space_group": "Pm-3m", "share_of_atoms": 0.095, "formation_energy_eV_per_atom": -0.322, "structure_is_from": "the Materials Project"}], "energy_above_that_mixture_meV_per_atom": 56}, "notes_on_the_results": {"notes": ["Another state ties with parallel spins, which are shown by convention.", "The magnetic order is undecided, since the lowest states are too close to rank with confidence. DFT often gives a metal weak moments that the real one lacks, so this one's may not be real."]}, "run_times": {"relaxation_and_ground_state": ["The learned potential PET-MAD, first guess at the structure, which DFT may not use (7 atoms): 13 s on 4 vCPUs (AMD EPYC).", "r²SCAN single point, 7 runs (7 atoms): from 9 s (336 k-points, light settings) to 42 s (392 k-points, spin-polarised, light settings) on 4 vCPUs (AMD EPYC), summing to 2.9 min.", "r²SCAN single point, 11 runs (spin-polarised): from 21 s (7 atoms, 720 k-points) to 67 s (14 atoms, 360 k-points) on 16 vCPUs (AMD EPYC), summing to 7.0 min.", "r²SCAN relaxation, 4 runs (spin-polarised): from 21 s (7 atoms, 288 k-points, 5 steps) to 65 s (14 atoms, 360 k-points, 4 steps) on 16 vCPUs (AMD EPYC), summing to 2.6 min.", "r²SCAN single point with band energies (7 atoms, 720 k-points, bands at 282 k-points, spin-polarised): 36 s on 16 vCPUs (AMD EPYC).", "Together these used 2.9 vCPU-hours."]}}